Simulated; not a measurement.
{"formula": "BiCo3O8", "space_group": "P2_1", "property": "electric field gradients and quadrupole couplings", "method": {"name": "r²SCAN+U (U = 2.3 eV on Co)", "program": "dft", "known_error": "In our tests on 74 crystals, none a known magnet or with a U, 83 quadrupole couplings lay typically 10% from the measured ones, but small ones can be far off, and in four salts with nearly degenerate d orbitals Fe's Mössbauer splittings were mostly 1.6 to 3 times too large."}, "notes": ["The gradients are for atoms at rest. Vzz is the tensor's principal value of largest size. A coupling is the size of eQVzz/h, for the isotope's tabulated quadrupole moment Q (Stone, IAEA, INDC(NDS)-0833, 2021, and for Bi arXiv:2503.19488). A site's number counts its element's sites in the structure's order. The gradients are calculated with harder PAW data than usual, which can change the gradients at elements other than Bi by about a tenth.", "Spin–orbit coupling is left out, which can move the gradients at and beside Bi. In our tests it moved some heavy elements' by next to nothing, and Bi's in Bi₂Se₃ by over half.", "The gradients are those of the magnetic state, whose order, uneven filling of the orbitals or slight distortion can give a site a gradient or an asymmetry that the structure's symmetry forbids. Where it makes a site's atoms differ, the largest is given. An NQR line leaves out the hyperfine field of that order, which would split it.", "The remaining notes are on the crystal's structure and ground state.", "In our tests on oxides, the gap in r²SCAN with a U missed measured ones by 0.5 eV on average, and was about as often too wide as too narrow.", "r²SCAN+U can choose the wrong magnetic order, or give one to a crystal that really has none."], "caution": "Some of these results are doubtful; see the notes after them.", "structure": {"cell": {"a": 8.228, "b": 8.207, "c": 8.278, "beta": 90.16}, "sites": [["Bi", "2a", 0.122, 0, 0.1277], ["Bi", "2a", 0.3725, 0.7492, 0.621], ["Co", "2a", 0.1019, 0.7222, 0.3729], ["Co", "2a", 0.1244, 0.4787, 0.6036], ["Co", "2a", 0.1465, 0.2476, 0.8522], ["Co", "2a", 0.3531, 0.4984, 0.3526], ["Co", "2a", 0.3754, 0.2712, 0.1042], ["Co", "2a", 0.3963, 0.0179, 0.8769], ["O", "2a", 0.0778, 0.7363, 0.1424], ["O", "2a", 0.1048, 0.9533, 0.3811], ["O", "2a", 0.1129, 0.7063, 0.5996], ["O", "2a", 0.1223, 0.2475, 0.6327], ["O", "2a", 0.1237, 0.5029, 0.3773], ["O", "2a", 0.1354, 0.4754, 0.8324], ["O", "2a", 0.1461, 0.2592, 0.0804], ["O", "2a", 0.1694, 0.016, 0.8688], ["O", "2a", 0.3281, 0.7268, 0.3617], ["O", "2a", 0.3513, 0.4906, 0.5792], ["O", "2a", 0.3662, 0.2688, 0.3278], ["O", "2a", 0.3728, 0.2439, 0.8795], ["O", "2a", 0.3808, 0.4935, 0.1219], ["O", "2a", 0.383, 0.0434, 0.1057], ["O", "2a", 0.3954, 0.7924, 0.8852], ["O", "2a", 0.4176, 0.0075, 0.651]], "relaxed_in": "r²SCAN+U (U = 2.3 eV on Co)", "starting_structure": "a calculated one from the Materials Project"}, "values": {"sites": {"Bi1": {"Vzz_1e21_V_per_m2": -43.4, "asymmetry": 0.21, "Vzz_axis": "at 42° to its shortest bond (to O)", "isotope": "209Bi", "quadrupole_coupling_size_MHz": 443, "highest_NQR_line_MHz": 73.5}, "Bi2": {"Vzz_1e21_V_per_m2": -44.6, "asymmetry": 0.31, "Vzz_axis": "at 40° to its shortest bond (to O)", "isotope": "209Bi", "quadrupole_coupling_size_MHz": 455, "highest_NQR_line_MHz": 75.3}, "Co1": {"Vzz_1e21_V_per_m2": -16.0, "asymmetry": 0.2, "isotope": "59Co", "quadrupole_coupling_size_MHz": 162, "highest_NQR_line_MHz": 34.6}, "Co2": {"Vzz_1e21_V_per_m2": -1.11, "asymmetry": 0.97, "isotope": "59Co", "quadrupole_coupling_size_MHz": 11.2, "highest_NQR_line_MHz": 2.16}, "Co3": {"Vzz_1e21_V_per_m2": -17.6, "asymmetry": 0.15, "isotope": "59Co", "quadrupole_coupling_size_MHz": 178, "highest_NQR_line_MHz": 38.1}, "Co4": {"Vzz_1e21_V_per_m2": 1.4, "asymmetry": 0.96, "isotope": "59Co", "quadrupole_coupling_size_MHz": 14.2, "highest_NQR_line_MHz": 2.75}, "Co5": {"Vzz_1e21_V_per_m2": -17.7, "asymmetry": 0.15, "isotope": "59Co", "quadrupole_coupling_size_MHz": 180, "highest_NQR_line_MHz": 38.5}, "Co6": {"Vzz_1e21_V_per_m2": -18.3, "asymmetry": 0.19, "isotope": "59Co", "quadrupole_coupling_size_MHz": 186, "highest_NQR_line_MHz": 39.6}, "O1": {"Vzz_1e21_V_per_m2": -5.86, "asymmetry": 0.56, "isotope": "17O", "quadrupole_coupling_size_MHz": 3.63, "highest_NQR_line_MHz": 1.03}, "O2": {"Vzz_1e21_V_per_m2": 6.59, "asymmetry": 0.94, "isotope": "17O", "quadrupole_coupling_size_MHz": 4.08, "highest_NQR_line_MHz": 1.09}, "O3": {"Vzz_1e21_V_per_m2": -6.24, "asymmetry": 0.67, "isotope": "17O", "quadrupole_coupling_size_MHz": 3.86, "highest_NQR_line_MHz": 1.08}, "O4": {"Vzz_1e21_V_per_m2": -5.71, "asymmetry": 0.48, "isotope": "17O", "quadrupole_coupling_size_MHz": 3.53, "highest_NQR_line_MHz": 1.02}, "O5": {"Vzz_1e21_V_per_m2": 5.44, "asymmetry": 0.88, "isotope": "17O", "quadrupole_coupling_size_MHz": 3.36, "highest_NQR_line_MHz": 0.908}, "O6": {"Vzz_1e21_V_per_m2": -7.28, "asymmetry": 0.7, "isotope": "17O", "quadrupole_coupling_size_MHz": 4.51, "highest_NQR_line_MHz": 1.25}, "O7": {"Vzz_1e21_V_per_m2": -6.2, "asymmetry": 0.41, "isotope": "17O", "quadrupole_coupling_size_MHz": 3.84, "highest_NQR_line_MHz": 1.12}, "O8": {"Vzz_1e21_V_per_m2": -6.22, "asymmetry": 0.5, "isotope": "17O", "quadrupole_coupling_size_MHz": 3.85, "highest_NQR_line_MHz": 1.11}, "O9": {"Vzz_1e21_V_per_m2": -5.86, "asymmetry": 0.7, "isotope": "17O", "quadrupole_coupling_size_MHz": 3.63, "highest_NQR_line_MHz": 1.01}, "O10": {"Vzz_1e21_V_per_m2": 6.65, "asymmetry": 0.98, "isotope": "17O", "quadrupole_coupling_size_MHz": 4.12, "highest_NQR_line_MHz": 1.09}, "O11": {"Vzz_1e21_V_per_m2": -6.44, "asymmetry": 0.79, "isotope": "17O", "quadrupole_coupling_size_MHz": 3.99, "highest_NQR_line_MHz": 1.09}, "O12": {"Vzz_1e21_V_per_m2": -3.72, "asymmetry": 0.03, "isotope": "17O", "quadrupole_coupling_size_MHz": 2.3, "highest_NQR_line_MHz": 0.69}, "O13": {"Vzz_1e21_V_per_m2": -5.17, "asymmetry": 0.51, "isotope": "17O", "quadrupole_coupling_size_MHz": 3.2, "highest_NQR_line_MHz": 0.918}, "O14": {"Vzz_1e21_V_per_m2": -6.24, "asymmetry": 0.44, "isotope": "17O", "quadrupole_coupling_size_MHz": 3.86, "highest_NQR_line_MHz": 1.12}, "O15": {"Vzz_1e21_V_per_m2": -6.21, "asymmetry": 0.22, "isotope": "17O", "quadrupole_coupling_size_MHz": 3.84, "highest_NQR_line_MHz": 1.14}, "O16": {"Vzz_1e21_V_per_m2": -7.2, "asymmetry": 0.6, "isotope": "17O", "quadrupole_coupling_size_MHz": 4.46, "highest_NQR_line_MHz": 1.26}}}, "ground_state": {"method": "r²SCAN+U", "program": "dft", "energy_above_hull_meV_per_atom": 189, "magnetic_order": "antiferromagnetic"}, "notes_on_the_results": {"notes": ["By Löwdin's projections, Bi1's p orbital along the axis of Vzz holds 0.60 electrons, and the two across it 0.49 each on average; Bi2's p orbital along the axis of Vzz holds 0.60 electrons, and the two across it 0.49 each on average. These counts move charge from anions to cations, so they compare only between sites with like neighbours, and to about 0.03 electron. In our tests an imbalance of under 0.2 electron followed the gradient poorly.", "Where the asymmetry is near 1, Vzz's sign and axis say little.", "The remaining notes are on the crystal's structure and ground state.", "The crystal's structure is within 0.1 Å of space group P4_1.", "Another structure of this formula, one from the Materials Project in space group P4_32_12, lies 6 meV per atom below the crystal.", "The electrons with a U may settle in several states, and this is the lowest that a search found in this cell."]}, "run_times": {"this_property": ["r²SCAN+U single point with electric field gradients (48 atoms, 90 k-points, spin-polarised, 800 eV cutoff): 12 min on 32 vCPUs (AMD EPYC).", "r²SCAN+U single point (48 atoms, 90 k-points, spin-polarised): 19 min on 16 vCPUs (Intel Xeon).", "Together these used 11 vCPU-hours."]}}